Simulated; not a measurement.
{"formula": "Hf0.259Zr0.741Se2", "space_group": "P-3m1", "property": "random alloy", "of": {"alloy": "Hf1-xZrxSe2", "x": 0.741}, "method": {"name": "r²SCAN+rVV10 on a special quasirandom cell of 81 atoms, at 0 K and without the entropy of mixing; the gap is HSE06's without spin–orbit coupling, self-consistent on one k-point, plus what a dense mesh adds in the end members, and with degenerate band edges averaged", "program": "The DFT code, and icet 4.0 for the arrangement", "known_error": "In our tests on 150 semiconductors to which it gave 1 to 4 eV, HSE06 missed the measured gap by 0.3 eV on average, and was up to about 1 eV too narrow in ionic ones; in 15 alloys, mostly of tetrahedral semiconductors, its bowing was 0.2 eV off on average."}, "notes": ["The gap with spin–orbit coupling is HSE06's, less the 0.16 eV that the coupling takes from the end members' gaps in r²SCAN+rVV10, in proportion.", "The distances are means over each shared site's 6 nearest atoms.", "The formation energy is relative to hcp Hf, ω-Zr (lower in r²SCAN+rVV10 than its usual form) and trigonal Se.", "Our list of phases has no other structure of this formula, so none was compared."], "structure": {"cell": {"a": 3.779, "c": 6.189}, "sites": [[{"Hf": 0.259, "Zr": 0.741}, "1a", 0, 0, 0], ["Se", "2d", "1/3", "2/3", 0.2531]], "relaxed_in": "r²SCAN+rVV10", "starting_structure": "one between the relaxed HfSe2 and ZrSe2, both begun in the structure of HfSe2, which is a calculated one from the Materials Project"}, "values": {"band_gap_eV": 1.0, "band_gap_with_spin_orbit_eV": 0.84, "gap_type": "indirect", "valence_top_at": "Γ", "conduction_bottom_at": "L", "least_direct_gap_at_the_points_calculated_eV": 1.89, "bowing_at_this_x_eV": 0.08, "end_members_gaps_in_this_structure_eV": {"HfSe2": 1.16, "ZrSe2": 0.96}, "mixing_energy_meV_per_atom": 0.3, "interaction_parameter_eV_per_shared_site": 0.005, "formation_energy_eV_per_atom": -1.563, "density_g_per_cm3": 5.9, "volume_Å3_per_atom": 25.51, "volume_above_vegards_law_percent": 0.0, "mean_nearest_neighbour_distances_Å": {"Hf–Se": 2.67, "Zr–Se": 2.69}}, "ground_state": {"method": "r²SCAN+rVV10", "program": "dft", "energy_above_hull_meV_per_atom": 0}, "notes_on_the_results": {"notes": ["The structure is the supercell's average, in HfSe2's symmetry, and the atoms lie up to 0.03 Å from its sites. A learned potential took the relaxation's first steps, and DFT finished it."]}, "run_times": {"this_property": ["r²SCAN+rVV10 single point, 7 runs (3 atoms): from 4 s (196 k-points) to 7 s (216 k-points) on 4 vCPUs, summing to 42 s.", "r²SCAN+rVV10 relaxation, 4 runs (3 atoms): from 8 s (576 k-points, 2 steps) to 17 s (600 k-points, 3 steps) on 4 vCPUs, summing to 48 s.", "r²SCAN+rVV10 relaxation (81 atoms, 2×2×2 k-mesh, 7 steps): 4.0 min on 16 vCPUs (AMD EPYC).", "r²SCAN+rVV10 single point with band energies, 8 runs (3 atoms): from 4 s (27 k-points, bands at 3 k-points) to 12 s (320 k-points, bands at 207 k-points) on 4 vCPUs, summing to 58 s.", "r²SCAN+rVV10 single point with band energies (81 atoms, 1 k-point, bands at 7 k-points): 73 s on 16 vCPUs (AMD EPYC).", "r²SCAN+rVV10+SOC single point with band energies, 3 runs (3 atoms): from 5 s (196 k-points, bands at 10 k-points) to 8 s (27 k-points, bands at 3 k-points) on 4 vCPUs (AMD EPYC), summing to 19 s.", "r²SCAN+rVV10+SOC single point with band energies (3 atoms, 196 k-points, with a search for the band edges over many further k-points): 3 s on 16 vCPUs (AMD EPYC).", "The learned potential PET-MAD, first guess at the structure, which DFT may not use (3 atoms): 14 s on 4 vCPUs (AMD EPYC).", "The learned potential PET-MAD, relaxations of the shaken end members, with the choice of their supercell (81 atoms): 29 s on 4 vCPUs (Intel Xeon).", "HSE06 single point with band energies, 4 runs (3 atoms, bands at 3 k-points): from 10 s (240 k-points) to 16 s (243 k-points) on 16 vCPUs (AMD EPYC), summing to 53 s.", "icet and the learned potential PET-MAD, search for a special quasirandom structure, and its relaxation to start DFT from (81 atoms): 24 s on 4 vCPUs (AMD EPYC).", "HSE06 single point with unfolded bands (81 atoms, 1 k-point, bands at 3 k-points): 32 min on 32 vCPUs (AMD EPYC).", "Together these used 19 vCPU-hours.", "Of these, the runs added for a random alloy's supercell (methods run: r²SCAN+rVV10, a learned potential, HSE06, r²SCAN+rVV10+SOC) used 19 vCPU-hours.", "A calculation may also rest on runs that weren't added for it.", "Its runs, timed or not, include those on its pure end members."]}}